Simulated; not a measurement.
{"series": "Ions by the loss of Cl from SnCl₃₋ₙ(NH2)ₙ, in the gas", "what_changes": "the number of Cl ligands that NH2 replaces, n", "about": "These values are gathered from the members' own records, and the series may have further members that aren't given here. A pair of members is compared in the methods that have both. The methods disagree on it if two put it in opposite orders, each by more than any stated margin, and it's otherwise too close to tell if one is within that margin. Signs are counted likewise. A percentage is null where the mean size is within the margin. Agreement between methods doesn't show that they're right.", "quantities": [{"quantity": "the threshold at 0 K of dissociative attachment, with the electron on what is lost, in eV", "methods_and_checks": ["A threshold is the least energy that an electron has to bring for the parts at rest, with no barrier or resonance calculated, and a negative one means that the step gives out energy. Single points in PySCF, in a triple-zeta basis with diffuse functions (quadruple zeta for CCSD(T)), on ωB97X-D3(BJ) structures, with a shared spin–orbit shift and, unless the value is vertical, zero-point energy. A member may never have been made. Each ion has the lowest form that any start reached. Other isomers weren't searched for, and may lie lower. Thresholds of attachment aren't checked against measurements."], "members": [{"member": "e⁻ + SnCl3 → SnCl2 + Cl⁻", "ωB97M-V": -1.74, "PBE0-D3(BJ)": -1.61, "r²SCAN-D4": -1.56, "B2GP-PLYP-D3(BJ)": -1.77, "CCSD(T)": -1.76}, {"member": "e⁻ + SnCl2(NH2) → SnCl(NH2) + Cl⁻", "ωB97M-V": -1.66, "PBE0-D3(BJ)": -1.49, "r²SCAN-D4": -1.44, "B2GP-PLYP-D3(BJ)": -1.68, "CCSD(T)": -1.67}, {"member": "e⁻ + SnCl(NH2)2 → Sn(NH2)2 + Cl⁻", "ωB97M-V": -1.52, "PBE0-D3(BJ)": -1.34, "r²SCAN-D4": -1.28, "B2GP-PLYP-D3(BJ)": -1.53, "CCSD(T)": -1.52}], "agreement": {"margin": 0.05, "all methods": {"on_each_member's_sign": {"agree": 3, "disagree": 0}, "on_each_pair's_order": {"agree": 3, "disagree": 0}}, "PBE0-D3(BJ) against ωB97M-V": {"on_each_member's_sign": {"agree": 3, "disagree": 0}, "on_each_pair's_order": {"agree": 3, "disagree": 0}, "mean_difference": 0.16, "mean_absolute_difference_as_percent_of_the_mean_size": 9.8, "mean_absolute_difference_in_changes_between_members_as_percent_of_their_mean_size": 22.7}, "r²SCAN-D4 against ωB97M-V": {"on_each_member's_sign": {"agree": 3, "disagree": 0}, "on_each_pair's_order": {"agree": 3, "disagree": 0}, "mean_difference": 0.213, "mean_absolute_difference_as_percent_of_the_mean_size": 13.0, "mean_absolute_difference_in_changes_between_members_as_percent_of_their_mean_size": 27.3}, "B2GP-PLYP-D3(BJ) against ωB97M-V": {"on_each_member's_sign": {"agree": 3, "disagree": 0}, "on_each_pair's_order": {"agree": 3, "disagree": 0}, "mean_difference": -0.02, "mean_absolute_difference_as_percent_of_the_mean_size": 1.2, "mean_absolute_difference_in_changes_between_members_as_percent_of_their_mean_size": 9.1}, "CCSD(T) against ωB97M-V": {"on_each_member's_sign": {"agree": 3, "disagree": 0}, "on_each_pair's_order": {"agree": 3, "disagree": 0}, "mean_difference": -0.01, "mean_absolute_difference_as_percent_of_the_mean_size": 0.6, "mean_absolute_difference_in_changes_between_members_as_percent_of_their_mean_size": 9.1}}}, {"quantity": "the threshold at 0 K of dissociative ionisation, in eV", "methods_and_checks": ["A threshold is the least energy that an electron has to bring for the parts at rest, with no barrier or resonance calculated, and a negative one means that the step gives out energy. Single points in PySCF, in a triple-zeta basis with diffuse functions (quadruple zeta for CCSD(T)), on ωB97X-D3(BJ) structures, with a shared spin–orbit shift and, unless the value is vertical, zero-point energy. A member may never have been made. Each ion has the lowest form that any start reached. Other isomers weren't searched for, and may lie lower. The check that follows covers only the members that are marked as within it. On 16 measured thresholds of dissociative ionisation (of halomethanes, three hydrides and three carbonyls), ωB97M-V is off by a mean of 0.25 eV (2.1%), which passes the limit of 3% that was set beforehand, as do its trends."], "members": [{"member": "e⁻ + SnCl3 → SnCl2⁺ + Cl + 2 e⁻", "ωB97M-V": 11.79, "PBE0-D3(BJ)": 11.76, "r²SCAN-D4": 11.83, "B2GP-PLYP-D3(BJ)": 11.71, "CCSD(T)": 11.77}, {"member": "e⁻ + SnCl2(NH2) → SnCl(NH2)⁺ + Cl + 2 e⁻", "ωB97M-V": 10.96, "PBE0-D3(BJ)": 10.97, "r²SCAN-D4": 11.07, "B2GP-PLYP-D3(BJ)": 10.84, "CCSD(T)": 10.95}, {"member": "e⁻ + SnCl(NH2)2 → Sn(NH2)2⁺ + Cl + 2 e⁻", "ωB97M-V": 10.56, "PBE0-D3(BJ)": 10.53, "r²SCAN-D4": 10.59, "B2GP-PLYP-D3(BJ)": 10.43, "CCSD(T)": 10.53}], "agreement": {"margin": 0.05, "all methods": {"on_each_member's_sign": {"agree": 3, "disagree": 0}, "on_each_pair's_order": {"agree": 3, "disagree": 0}}, "PBE0-D3(BJ) against ωB97M-V": {"on_each_member's_sign": {"agree": 3, "disagree": 0}, "on_each_pair's_order": {"agree": 3, "disagree": 0}, "mean_difference": -0.0167, "mean_absolute_difference_as_percent_of_the_mean_size": 0.2, "mean_absolute_difference_in_changes_between_members_as_percent_of_their_mean_size": 3.3}, "r²SCAN-D4 against ωB97M-V": {"on_each_member's_sign": {"agree": 3, "disagree": 0}, "on_each_pair's_order": {"agree": 3, "disagree": 0}, "mean_difference": 0.06, "mean_absolute_difference_as_percent_of_the_mean_size": 0.5, "mean_absolute_difference_in_changes_between_members_as_percent_of_their_mean_size": 6.5}, "B2GP-PLYP-D3(BJ) against ωB97M-V": {"on_each_member's_sign": {"agree": 3, "disagree": 0}, "on_each_pair's_order": {"agree": 3, "disagree": 0}, "mean_difference": -0.11, "mean_absolute_difference_as_percent_of_the_mean_size": 1.0, "mean_absolute_difference_in_changes_between_members_as_percent_of_their_mean_size": 4.1}, "CCSD(T) against ωB97M-V": {"on_each_member's_sign": {"agree": 3, "disagree": 0}, "on_each_pair's_order": {"agree": 3, "disagree": 0}, "mean_difference": -0.02, "mean_absolute_difference_as_percent_of_the_mean_size": 0.2, "mean_absolute_difference_in_changes_between_members_as_percent_of_their_mean_size": 1.6}}}, {"quantity": "the threshold at 0 K of dissociative attachment, with the electron on what remains, in eV", "methods_and_checks": ["A threshold is the least energy that an electron has to bring for the parts at rest, with no barrier or resonance calculated, and a negative one means that the step gives out energy. Single points in PySCF, in a triple-zeta basis with diffuse functions (quadruple zeta for CCSD(T)), on ωB97X-D3(BJ) structures, with a shared spin–orbit shift and, unless the value is vertical, zero-point energy. A member may never have been made. Each ion has the lowest form that any start reached. Other isomers weren't searched for, and may lie lower. Thresholds of attachment aren't checked against measurements."], "members": [{"member": "e⁻ + SnCl3 → SnCl2⁻ + Cl", "ωB97M-V": 0.25, "PBE0-D3(BJ)": 0.3, "r²SCAN-D4": 0.36, "B2GP-PLYP-D3(BJ)": 0.18, "CCSD(T)": 0.19}, {"member": "e⁻ + SnCl2(NH2) → SnCl(NH2)⁻ + Cl", "ωB97M-V": 1.08, "PBE0-D3(BJ)": 1.15, "r²SCAN-D4": 1.23, "B2GP-PLYP-D3(BJ)": 1.03, "CCSD(T)": 1.01}, {"member": "e⁻ + SnCl(NH2)2 → Sn(NH2)2⁻ + Cl", "ωB97M-V": 2.0, "PBE0-D3(BJ)": 2.04, "r²SCAN-D4": 2.1, "B2GP-PLYP-D3(BJ)": 1.94, "CCSD(T)": 1.89}], "agreement": {"margin": 0.05, "all methods": {"on_each_member's_sign": {"agree": 3, "disagree": 0}, "on_each_pair's_order": {"agree": 3, "disagree": 0}}, "PBE0-D3(BJ) against ωB97M-V": {"on_each_member's_sign": {"agree": 3, "disagree": 0}, "on_each_pair's_order": {"agree": 3, "disagree": 0}, "mean_difference": 0.0533, "mean_absolute_difference_as_percent_of_the_mean_size": 4.8, "mean_absolute_difference_in_changes_between_members_as_percent_of_their_mean_size": 1.7}, "r²SCAN-D4 against ωB97M-V": {"on_each_member's_sign": {"agree": 3, "disagree": 0}, "on_each_pair's_order": {"agree": 3, "disagree": 0}, "mean_difference": 0.12, "mean_absolute_difference_as_percent_of_the_mean_size": 10.8, "mean_absolute_difference_in_changes_between_members_as_percent_of_their_mean_size": 2.9}, "B2GP-PLYP-D3(BJ) against ωB97M-V": {"on_each_member's_sign": {"agree": 3, "disagree": 0}, "on_each_pair's_order": {"agree": 3, "disagree": 0}, "mean_difference": -0.06, "mean_absolute_difference_as_percent_of_the_mean_size": 5.4, "mean_absolute_difference_in_changes_between_members_as_percent_of_their_mean_size": 1.1}, "CCSD(T) against ωB97M-V": {"on_each_member's_sign": {"agree": 3, "disagree": 0}, "on_each_pair's_order": {"agree": 3, "disagree": 0}, "mean_difference": -0.08, "mean_absolute_difference_as_percent_of_the_mean_size": 7.2, "mean_absolute_difference_in_changes_between_members_as_percent_of_their_mean_size": 2.9}}}]}